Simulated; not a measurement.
{"formula": "FeCoIr4", "space_group": "Cmc2_1", "property": "orbital make-up of the electronic states", "method": {"name": "r²SCAN, with Löwdin's projections of the states", "program": "our DFT code", "known_error": "In our tests on 61 crystals, our DFT code and VASP agreed within 0.05 eV on a centre and 1 point on a share nine times in ten, but another choice of orbitals often changes a share by 10 to 60% of itself, and typically moves a centre by 0.1 eV, or by 0.3 for an early metal's d and 0.7 for a metal's p."}, "notes": ["Our DFT code projects the states on free atoms' orbitals, made orthogonal by Löwdin's method, and our own script averages over energy, so counts and shares are approximate.", "A shell's centre is the mean energy of the middle 80% of its filled states, over all its element's atoms, and its marks are the means around their 10% and 90% points. Its count includes its share of the bonds, so a formally empty shell has one too.", "Energies are from the Fermi level, and states are counted down to −12 eV. A shell may have gaps between its marks, so its centre is a mean and needn't be a level. Weight in a distant band can pull a mark far out, and the centre too.", "Densities of states are of both spins, and are converged to about 5%, except beside narrow peaks and in dips. Those at the Fermi level are averaged over about 0.1 eV, so beside a steep edge they take in its tail.", "The rest of the states lies in shells that aren't named, such as most elements' outer s, or in no orbital, as between the atoms. Most metals' empty p shells aren't projected on, so their neighbours' counts and shares take in part of that weight.", "These states are calculated without spin–orbit coupling, which would split Ir 5d.", "The remaining notes are on the crystal's structure and ground state.", "r²SCAN puts the magnetic metals Cr, Fe and Co too low in energy beside many of their compounds, so one that has been made can seem unstable, most of all where that element is among its competing phases.", "r²SCAN can give a metal moments that are too large, or that the real one lacks, and can choose the wrong order."], "structure": {"cell": {"a": 3.774, "b": 11.225, "c": 7.6}, "sites": [["Fe", "4a", 0, 0.1643, 0], ["Co", "4a", 0, 0.3363, 0.2475], ["Ir", "4a", 0, 0.0008, 0.7529], ["Ir", "4a", 0, 0.1711, 0.5033], ["Ir", "4a", 0, 0.33, 0.7553], ["Ir", "4a", 0, 0.4987, 0.5015]], "relaxed_in": "r²SCAN", "starting_structure": "a calculated one from the Alexandria database"}, "values": {"filled_shells": {"Fe 3d": {"electrons_per_atom": 6.5, "centre_eV": -3.46, "lower_mark_eV": -5.7, "upper_mark_eV": -1.0}, "Co 3d": {"electrons_per_atom": 7.7, "centre_eV": -2.56, "lower_mark_eV": -5.0, "upper_mark_eV": -0.6}, "Ir 5d": {"electrons_per_atom": 7.9, "centre_eV": -3.77, "lower_mark_eV": -6.6, "upper_mark_eV": -0.9}}, "states_at_the_fermi_level_per_eV_per_atom": 0.85, "mean_states_per_eV_per_atom_in_ranges_from_the_fermi_level": {"−1.5 to 0 eV": 1.03, "−0.3 to 0 eV": 0.97, "0 to 0.3 eV": 0.91, "0 to 1.5 eV": 1.03}, "shares_at_the_fermi_level_percent": {"Ir 5d": 63, "Co 3d": 20, "Fe 3d": 11, "the rest": 6}, "states_at_the_fermi_level_per_eV_per_atom_of_its_element": {"Fe 3d": 0.57, "Co 3d": 1.0, "Ir 5d": 0.8}}, "ground_state": {"method": "r²SCAN", "program": "our DFT code", "energy_above_hull_meV_per_atom": 76, "magnetic_order": "antiferromagnetic"}, "notes_on_the_results": {"notes": ["Within 1.5 eV of the Fermi level the density of states, per eV and atom and averaged over about 0.1 eV, is highest (1.35) at +1.45 eV. Within 1.5 eV of the Fermi level it is lowest (0.85) at the Fermi level."]}, "run_times": {"this_property": ["Our DFT code, r²SCAN single point with density of states (24 atoms, 200 k-points, 918-point k-mesh for the density of states, spin-polarised): 4.2 min on 16 vCPUs (AMD EPYC)."]}}